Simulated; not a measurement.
{"formula": "Mg2Ge", "space_group": "Fm-3m", "property": "the band gap in LAK, TASK, mTASK or HLE17, semilocal stand-ins for a hybrid", "method": {"name": "a meta-GGA made for gaps, starting from the crystal as relaxed in r²SCAN", "program": "VASP 6.6.1", "settings": {"functional": "HLE17"}, "run_in": "HLE17", "in_general": "Each meta-GGA is self-consistent on the ground state's structure and magnetic order, without spin–orbit coupling. In our tests against measured gaps, mean errors for s–p semiconductors and wide-gap insulators were: TASK +0.1 and −0.5 eV, mTASK +0.4 and +0.5, LAK −0.2 and −2.4, HLE17 −0.3 and −1.7, and r²SCAN −0.6 and −2.5. All were low for oxides with empty d shells, and TASK averaged −0.7 in oxides and fluorides. VASP gives the levels, and our own scripts find the band edges. Any check in GPAW calls Libxc through a wrapper of our own for LAK and HLE17, and makes some of its PAW files afresh.", "caveats": ["HLE17's authors scaled its exchange and correlation empirically, partly to match semiconductors' measured band gaps, and this crystal may have been among those used."]}, "values": {"band_gap_in_HLE17_in_eV": 0.73, "excess_of_the_least_direct_gap_over_the_band_gap_in_HLE17_in_eV": 0.75}, "structure": {"cell": {"a": 6.367}, "sites": [["Mg", "8c", 0.25, 0.25, 0.25], ["Ge", "4a", 0, 0, 0]], "relaxed_in": "r²SCAN", "starting_structure": "a measured one from the Crystallography Open Database"}, "notes_on_the_results": {"notes": ["Band gap in HLE17, by VASP, on the structure that r²SCAN gave: 0.73 eV, indirect, from Γ to X. The least direct gap is 1.49 eV, at Γ.", "Band gap in r²SCAN itself, by our DFT code in the ground state: 0.44 eV, indirect, from Γ to X."]}, "run_times": {"this_calculation": ["VASP, HLE17 ground state and band-edge search (3 atoms, 7×7×7 k-mesh): 67 s on 16 vCPUs (AMD EPYC)."]}}